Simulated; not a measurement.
{"property": "hyperfine couplings of a paramagnetic defect, as ESR and ENDOR would see them", "host": "Hf₀.₅Zr₀.₅O₂ in hafnia's polar orthorhombic form, with Hf and Zr in alternate (001) planes", "formula": "HfZrO4", "defect": "Al on a site of Hf next to Ti on a site of Hf", "symbol": "Al_Hf–Ti_Hf", "charge": 0, "spin_S": "1/2", "method": "Every coupling is calculated by DFT, and not measured, in the plane-wave PAW program VASP 6.6.1 (a patched build), with the tensors as in Szász, Hornos, Marsman and Gali (Phys. Rev. B 88, 075202). Each is under its method's name: the screened hybrid HSE06; DD-PBE0, an unscreened hybrid with a share of 1/ε∞ = 0.205 of exact exchange (with ε∞ from r²SCAN in our DFT code); the meta-GGA r²SCAN; or the GGA PBEsol. With less exact exchange a trapped carrier tends to spread further. The cell has 144 sites, on r²SCAN's lattice from our DFT code, with the Γ point alone, a cutoff of 400 eV and the PAW files Al_GW, Hf_sv, O, Ti_sv and Zr_sv_GW. The starting structure and the spin came from an earlier search over sites, shapes and spins, in r²SCAN and HSE06 in our DFT code. HSE06 relaxed it at that spin, aiming at forces under 0.05 eV/Å. Each method was then made self-consistent at that one structure and spin, from HSE06's orbitals. The contact term includes VASP's perturbative term for the core's polarisation at O and Ti, which VASP finds with a GGA's potential in every method. It leaves out the frozen core's polarisation at Al, Hf and Zr. No quadrupole coupling is given for Hf, as the field gradient there depends too much on the PAW file or on spin–orbit coupling. The calculation is scalar-relativistic, with no spin–orbit coupling, and so has no g shift and no orbital term. It has no vibrations either. Nuclear spins, moments and abundances are from EasySpin's table, after Stone (IAEA INDC(NDS)-0658 and 0650).", "lab_check": "For nuclei other than transition-metal guests' own, the method passed its check against 73 measured couplings of 45 centres: HSE06's median error in a coupling's size was 7%, with 65 within 30%. DD-PBE0's was 7%, r²SCAN's 10% and PBEsol's 19%. HSE06's median error in 16 measured quadrupole couplings' sizes was 8%, and 58 of 71 centres had the point group of their source's model. Signs weren't checked, and many of the measured values were read from abstracts or from others' tables. Another 8 measured centres have no finished calculation.", "known_error": "In tests in HSE06 on a few centres, the largest coupling of the atom with the most spin changed by up to 7% in a cell twice as large (5 centres, in SiC, AlN, Si₃N₄ and HfO₂), by up to 3% with a higher cutoff and finer grids (9 centres), and by under 1% when relaxed further (10). In the first two of those tests, weaker couplings changed by up to 11% and 6%. All of those were at the Γ point. For five more centres in smaller cells of InGaZnO₄, In₂O₃ and ZnO, three of them at a mean-value point, the higher cutoff and finer grids changed none by over 4%. In narrower gaps the spin reaches further, and the errors are larger: for Se⁺ in Si, in PBEsol, 512 sites on a mesh changed the nearest Si's coupling by about 20%, and a weaker one by over a factor of two. Each PAW file was tested on a few small radicals or free ions, against all-electron X2C in PySCF in the same functional, with the coupling's operator by our own code. Each isotope below has VASP's error in a for the worst test with s-like spin, and for the worst with pure p or d spin, whose a comes from polarisation alone, where there was such a test. Those errors are percentages of the all-electron HSE06 value, and a positive one lies on the side away from zero. With p or d spin, much of r²SCAN's and PBEsol's difference from HSE06 in a is this error in the core's treatment, so b and the atoms' spins compare the functionals more fairly. The field gradients weren't tested in that way. Quadrupole couplings of B, Zn, Ga, Ge and In may be somewhat off. Searching 61 defects again, with three times the random moves, found a lower state at 7 of their 183 stable charges (4%).", "definitions": "Couplings are for H = S·A·I, with the state's whole spin S, and include the sign of the isotope's magnetic moment. The isotropic part a is the contact term. The axial part b is half of the dipolar principal value of largest size, so an axial tensor has a + 2b along its axis and a − b across it. At g = 2, 28.0 MHz splits a line by 1 mT. Vzz is the electric field gradient's principal value of largest size, and η is |Vxx − Vyy|/|Vzz|. In the methods other than HSE06, b and Vzz are from the principal values whose axes lie nearest to HSE06's. An atom's spin is the net spin, in electrons, of all the space that is nearer to it than to any other atom, so a vacancy's is shared among its neighbours. The parts by angular momentum are those within its PAW sphere, which misses much of a diffuse orbital and can take in some of a neighbour's. Places are in Å from the defect's middle. They and the axes are in the Cartesian frame of the primitive cell below. A small v is a vacancy.", "notes": ["The search met a lower state, at this charge or another, in which the host had rearranged further or another defect had formed. That state wasn't taken as a start.", "The quadrupole coupling of Al may be somewhat too small, through its PAW file.", "A small a of Zr is rough, and wasn't used in finding the point group. The couplings were calculated with VASP's fine grid doubled. "], "structure_in_HSE06": {"in_words": "One Al lies 0.34 Å from a 7-fold site of Hf, with 6 O at 1.87 to 2.02 Å. One Ti lies on a 7-fold site of Hf, with 7 O at 1.84 to 2.71 Å. Those two atoms are 4.05 Å apart.", "atoms_as_element_x_y_z_spin": ["Al 1.48 -1.39 0.06 -0.01", "Ti -1.48 1.39 -0.06 -0.01", "O -2.12 -0.13 -0.86 0.03", "O 0.65 -0.04 -0.95 0.74", "O -2.74 2.33 1.02 0.00", "O 1.77 -0.34 1.63 0.00", "O 2.55 -2.64 1.08 0.00", "O 0.00 -2.30 0.93 0.00", "O -0.88 0.40 1.52 0.00", "O -0.45 2.45 -1.36 0.00", "O 2.19 -2.62 -1.37 0.00", "O 2.89 -0.28 -0.86 0.23", "O -0.14 2.72 1.09 0.00", "O -3.06 2.42 -1.47 0.00", "O -0.54 -2.52 -1.60 0.01"]}, "spin_on_all_atoms_by_element": {"HSE06": {"Al": -0.01, "Hf": 0.0, "O": 1.03, "Ti": -0.01, "Zr": -0.01}, "DD-PBE0": {"Al": -0.01, "Hf": 0.0, "O": 1.03, "Ti": -0.01, "Zr": -0.01}, "r²SCAN": {"Al": -0.01, "Hf": 0.0, "O": 1.03, "Ti": -0.01, "Zr": -0.01}, "PBEsol": {"Al": -0.01, "Hf": 0.0, "O": 1.02, "Ti": 0.0, "Zr": -0.01}}, "isotopes": {"²⁷Al": {"I": "5/2", "γ/2π_MHz/T": 11.103, "Q_barn": 0.1466, "natural_abundance_percent": 100.0, "tests_on_radicals": {"with s-like spin": {"all_electron_a_in_HSE06_MHz": 640, "VASP's_error_percent": {"HSE06": -1, "r²SCAN": -5, "PBEsol": 0}}, "with pure p spin": {"all_electron_a_in_HSE06_MHz": -118, "VASP's_error_percent": {"HSE06": 4, "r²SCAN": 11, "PBEsol": -4}}, "VASP's_error_in_b_in_HSE06_percent": 0}}, "⁴⁷Ti": {"I": "5/2", "γ/2π_MHz/T": -2.404, "Q_barn": 0.302, "natural_abundance_percent": 7.44, "tests_on_radicals": {"with pure d spin": {"all_electron_a_in_HSE06_MHz": 54.8, "VASP's_error_percent": {"HSE06": 21, "r²SCAN": -7}}, "with s-like spin": {"all_electron_a_in_HSE06_MHz": -40.1, "VASP's_error_percent": {"HSE06": -18, "r²SCAN": 28, "PBEsol": -20}}, "VASP's_error_in_b_in_HSE06_percent": 6}}, "¹⁷O": {"I": "5/2", "γ/2π_MHz/T": -5.774, "Q_barn": -0.0256, "natural_abundance_percent": 0.038, "tests_on_radicals": {"with s-like spin": {"all_electron_a_in_HSE06_MHz": -275, "VASP's_error_percent": {"HSE06": 3, "r²SCAN": 15, "PBEsol": 6}}, "with pure p spin": {"all_electron_a_in_HSE06_MHz": -58.8, "VASP's_error_percent": {"HSE06": 5, "r²SCAN": 69, "PBEsol": 19}}, "VASP's_error_in_b_in_HSE06_percent": 2}}, "¹⁷⁷Hf": {"I": "7/2", "γ/2π_MHz/T": 1.728, "Q_barn": 3.37, "natural_abundance_percent": 18.6, "tests_on_radicals": {"with pure d spin": "none", "with s-like spin": {"all_electron_a_in_HSE06_MHz": 511, "VASP's_error_percent": {"HSE06": 10, "r²SCAN": 10, "PBEsol": 12}}, "VASP's_error_in_b_in_HSE06_percent": -7}}, "⁹¹Zr": {"I": "5/2", "γ/2π_MHz/T": -3.975, "Q_barn": -0.176, "natural_abundance_percent": 11.22, "tests_on_radicals": {"with pure d spin": {"all_electron_a_in_HSE06_MHz": 241, "VASP's_error_percent": {"HSE06": 16, "r²SCAN": 58}}, "with s-like spin": {"all_electron_a_in_HSE06_MHz": -255, "VASP's_error_percent": {"HSE06": -12, "r²SCAN": -9, "PBEsol": -10}}, "VASP's_error_in_b_in_HSE06_percent": 0}}}, "about_the_shells": "No symmetry was imposed on the runs. The approximate point group has those of the crystal's operations that keep the nearby atoms within 0.07 Å (0.2 Å in a flexible network, if its bonds match), and the main spins and their couplings within 15%, in HSE06 or on a mesh if one was run. Spins and tensors are averaged over it, since the supercell and its k-point often have less symmetry than the defect. Where they split like nuclei by more than that, the group found is too low. A shell is the nuclei of one element that lie about as far from the defect's middle and whose principal values match within about 5% of the largest, by symmetry or by chance. Its values are their mean, and its place, neighbours and axis are those of one of them. Only the defect's own atoms, those with the most spin and the most strongly coupled are given, and none that lies nearly as close to the defect's image in the next cell. The values are for one frozen structure, whose spin can be gathered on fewer atoms than ESR finds. A real centre that hops or tunnels between like distortions shows their average, and one on another of the host's sites may differ.", "approximate_point_group": "C1", "shells": [{"nucleus": "²⁷Al", "count": 1, "role": "the defect's own", "place_Å": "1.48 -1.39 0.06", "from_the_nearest_atom_with_the_most_spin_Å": 1.87, "neighbours": "6 O at 1.87 to 2.02 Å", "spin_on_each_atom": {"HSE06": -0.01, "DD-PBE0": -0.009, "r²SCAN": -0.009, "PBEsol": -0.007}, "spin_in_its_sphere_in_HSE06": {"s": -0.004, "p": -0.005, "d": -0.001}, "isotropic_a_MHz": {"HSE06": -31.0, "DD-PBE0": -30.0, "r²SCAN": -28.5, "PBEsol": -25.7}, "axial_b_MHz": {"HSE06": 1.23, "DD-PBE0": 1.21, "r²SCAN": 1.05, "PBEsol": 1.07}, "principal_values_in_HSE06_MHz": [-32.4, -32.1, -28.6], "axis_of_b_in_HSE06": "-0.43 0.78 -0.46", "quadrupole_coupling_eQVzz/h_MHz": {"HSE06": -5.17, "DD-PBE0": -5.22, "r²SCAN": -5.14, "PBEsol": -5.53}, "η_in_HSE06": 0.64}, {"nucleus": "⁴⁷Ti", "count": 1, "role": "the defect's own", "place_Å": "-1.48 1.39 -0.06", "from_the_nearest_atom_with_the_most_spin_Å": 2.71, "neighbours": "7 O at 1.84 to 2.71 Å", "spin_on_each_atom": {"HSE06": -0.005, "DD-PBE0": -0.005, "r²SCAN": -0.005, "PBEsol": -0.004}, "spin_in_its_sphere_in_HSE06": {"p": -0.001, "d": -0.005}, "isotropic_a_MHz": {"HSE06": 0.97, "DD-PBE0": 0.95, "r²SCAN": 1.44, "PBEsol": 0.84}, "core's_part_of_a_in_HSE06_MHz": -0.31, "axial_b_MHz": {"HSE06": -0.07, "DD-PBE0": -0.07, "r²SCAN": -0.06, "PBEsol": -0.06}, "principal_values_in_HSE06_MHz": [1.05, 1.04, 0.82], "axis_of_b_in_HSE06": "0.86 -0.38 -0.34", "quadrupole_coupling_eQVzz/h_MHz": {"HSE06": 47.1, "DD-PBE0": 46.9, "r²SCAN": 46.7, "PBEsol": 45.0}, "η_in_HSE06": 0.33}, {"nucleus": "¹⁷O", "count": 1, "role": "the one with the most spin in HSE06", "place_Å": "0.65 -0.04 -0.95", "neighbours": "1 Al at 1.87 Å, 1 Zr at 2.25 Å and 1 Ti at 2.71 Å", "spin_on_each_atom": {"HSE06": 0.736, "DD-PBE0": 0.716, "r²SCAN": 0.688, "PBEsol": 0.604}, "spin_in_its_sphere_in_HSE06": {"s": 0.011, "p": 0.609}, "isotropic_a_MHz": {"HSE06": -48.2, "DD-PBE0": -43.6, "r²SCAN": -89.2, "PBEsol": -28.4}, "core's_part_of_a_in_HSE06_MHz": 97.8, "axial_b_MHz": {"HSE06": -114, "DD-PBE0": -111, "r²SCAN": -107, "PBEsol": -91.7}, "principal_values_in_HSE06_MHz": [-275, 65.7, 65.0], "axis_of_b_in_HSE06": "0.98 0.18 0.01", "quadrupole_coupling_eQVzz/h_MHz": {"HSE06": -12.0, "DD-PBE0": -11.7, "r²SCAN": -11.0, "PBEsol": -9.15}, "η_in_HSE06": 0.45}, {"nucleus": "¹⁷O", "count": 1, "place_Å": "2.89 -0.28 -0.86", "from_the_nearest_atom_with_the_most_spin_Å": 2.26, "neighbours": "1 Al at 2.02 Å, 1 Hf at 2.05 Å, 1 Zr at 2.19 Å and 1 O at 2.26 Å", "spin_on_each_atom": {"HSE06": 0.227, "DD-PBE0": 0.238, "r²SCAN": 0.249, "PBEsol": 0.277}, "spin_in_its_sphere_in_HSE06": {"s": 0.009, "p": 0.198}, "isotropic_a_MHz": {"HSE06": -59.2, "DD-PBE0": -56.6, "r²SCAN": -68.2, "PBEsol": -44.6}, "core's_part_of_a_in_HSE06_MHz": 32.3, "axial_b_MHz": {"HSE06": -38.0, "DD-PBE0": -39.5, "r²SCAN": -40.9, "PBEsol": -43.4}, "principal_values_in_HSE06_MHz": [-135, -21.6, -20.7], "axis_of_b_in_HSE06": "0.96 -0.26 0.12", "quadrupole_coupling_eQVzz/h_MHz": {"HSE06": -2.61, "DD-PBE0": -2.8, "r²SCAN": -2.93, "PBEsol": -3.45}, "η_in_HSE06": 0.45}, {"nucleus": "¹⁷O", "count": 1, "place_Å": "-2.12 -0.13 -0.86", "from_the_nearest_atom_with_the_most_spin_Å": 2.77, "neighbours": "1 Ti at 1.84 Å, 1 Zr at 2.26 Å and 1 Hf at 2.37 Å", "spin_on_each_atom": {"HSE06": 0.033, "DD-PBE0": 0.034, "r²SCAN": 0.039, "PBEsol": 0.047}, "spin_in_its_sphere_in_HSE06": {"s": 0.001, "p": 0.029}, "isotropic_a_MHz": {"HSE06": -7.06, "DD-PBE0": -6.64, "r²SCAN": -9.06, "PBEsol": -5.07}, "core's_part_of_a_in_HSE06_MHz": 4.8, "axial_b_MHz": {"HSE06": -5.73, "DD-PBE0": -5.91, "r²SCAN": -6.73, "PBEsol": -7.49}, "principal_values_in_HSE06_MHz": [-18.5, -1.42, -1.24], "axis_of_b_in_HSE06": "0.98 -0.20 -0.05", "quadrupole_coupling_eQVzz/h_MHz": {"HSE06": 1.91, "DD-PBE0": 1.85, "r²SCAN": 1.7, "PBEsol": 1.54}, "η_in_HSE06": 0.32}, {"nucleus": "¹⁷⁷Hf", "count": 1, "place_Å": "3.87 1.38 -0.17", "from_the_nearest_atom_with_the_most_spin_Å": 3.61, "neighbours": "7 O at 2.05 to 2.30 Å", "spin_on_each_atom": {"HSE06": 0.0, "DD-PBE0": 0.0, "r²SCAN": 0.0, "PBEsol": 0.002}, "isotropic_a_MHz": {"HSE06": -7.24, "DD-PBE0": -7.35, "r²SCAN": -9.0, "PBEsol": -8.98}, "axial_b_MHz": {"HSE06": 0.39, "DD-PBE0": 0.41, "r²SCAN": 0.39, "PBEsol": 0.42}, "principal_values_in_HSE06_MHz": [-7.66, -7.62, -6.46], "axis_of_b_in_HSE06": "-0.29 0.95 0.13"}, {"nucleus": "⁹¹Zr", "count": 1, "place_Å": "0.94 1.31 -2.73", "from_the_nearest_atom_with_the_most_spin_Å": 2.25, "neighbours": "7 O at 2.01 to 2.28 Å", "spin_on_each_atom": {"HSE06": -0.008, "DD-PBE0": -0.007, "r²SCAN": -0.008, "PBEsol": -0.006}, "spin_in_its_sphere_in_HSE06": {"s": -0.001, "d": -0.006}, "isotropic_a_MHz": {"HSE06": 6.01, "DD-PBE0": 5.02, "r²SCAN": 4.83, "PBEsol": 3.93}, "axial_b_MHz": {"HSE06": -0.49, "DD-PBE0": -0.5, "r²SCAN": -0.51, "PBEsol": -0.53}, "principal_values_in_HSE06_MHz": [6.75, 6.26, 5.03], "axis_of_b_in_HSE06": "0.33 -0.42 0.85", "quadrupole_coupling_eQVzz/h_MHz": {"HSE06": -36.5, "DD-PBE0": -36.1, "r²SCAN": -34.4, "PBEsol": -33.4}, "η_in_HSE06": 0.83}, {"nucleus": "⁹¹Zr", "count": 1, "place_Å": "3.49 -1.33 -2.69", "from_the_nearest_atom_with_the_most_spin_Å": 3.57, "neighbours": "7 O at 2.05 to 2.34 Å", "spin_on_each_atom": {"HSE06": -0.001, "DD-PBE0": -0.001, "r²SCAN": -0.001, "PBEsol": 0.0}, "spin_in_its_sphere_in_HSE06": {"s": -0.001, "d": -0.001}, "isotropic_a_MHz": {"HSE06": 2.4, "DD-PBE0": 2.36, "r²SCAN": 2.49, "PBEsol": 2.9}, "axial_b_MHz": {"HSE06": -0.38, "DD-PBE0": -0.4, "r²SCAN": -0.44, "PBEsol": -0.5}, "principal_values_in_HSE06_MHz": [2.93, 2.61, 1.65], "axis_of_b_in_HSE06": "0.27 0.38 0.89", "quadrupole_coupling_eQVzz/h_MHz": {"HSE06": -27.7, "DD-PBE0": -27.8, "r²SCAN": -27.0, "PBEsol": -27.6}, "η_in_HSE06": 0.81}], "agreement_between_methods": {"about": "Each is against HSE06. The overlap is 1 − Σ|s − s′|/Σ(|s| + |s′|) over all atoms, and is 1 where their spins are the same. The counts and the mean are over the shells above that have a principal value of 5 MHz or more in HSE06, and the mean is of the changes' sizes, in the principal value whose axis lies nearest to that of HSE06's largest. DD-PBE0 has nearly HSE06's share of exact exchange in this host, so their agreement is little test.", "DD-PBE0": {"overlap_of_the_atoms'_spins": 0.98, "shells_with_the_same_sign_of_a": "6 of 6", "same_strongest_shell": true, "mean_change_in_the_largest_principal_value_percent": 4}, "r²SCAN": {"overlap_of_the_atoms'_spins": 0.95, "shells_with_the_same_sign_of_a": "6 of 6", "same_strongest_shell": true, "mean_change_in_the_largest_principal_value_percent": 15}, "PBEsol": {"overlap_of_the_atoms'_spins": 0.88, "shells_with_the_same_sign_of_a": "6 of 6", "same_strongest_shell": true, "mean_change_in_the_largest_principal_value_percent": 17}}, "host_crystal": {"space_group": "Pc", "primitive_cell_Å": ["0.0000 5.0511 0.0000", "-0.0077 0.0000 5.0781", "5.2654 0.0000 -0.0080"], "supercell_matrix": [[-2, 1, -1], [1, -2, -1], [-1, -2, 1]], "nearest_image_Å": 12.5}, "run_times": ["a rough start in PBEsol or PBEsol+U, an HSE06 relaxation, and the couplings in HSE06 and then in the three other methods, in VASP (144 atoms): 10,699 s on 16 vCPUs (AMD EPYC)."]}